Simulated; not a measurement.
{"formula": "BaPtP", "space_group": "P-6m2", "property": "relaxed structure and formation energy", "method": {"name": "r²SCAN", "program": "our DFT code", "known_error": "On compounds other than oxides and halides in our tests, it missed measured formation enthalpies by 0.06 eV per atom and volumes by 1.6% on average. Its competing phases and elements may have used any of our builds. Put on one zero, their energies agreed within 0.13 meV per atom in nine of ten, but about one magnetic run in fifty ended in another state."}, "notes": ["A learned potential took the relaxation's first steps, and DFT finished it. No distortion of lower symmetry was looked for, except any that an order of spins or orbitals brings, so the crystal may be unstable against one.", "The values with spin–orbit coupling rest on a further run, with no atom moved. All the others leave it out. In our tests on six compounds, our DFT code and VASP differed by 0.01 eV per atom on average in the coupling's effect on the formation energy.", "The hull is built from a list of measured and predicted phases of these elements, in the same method. Most of those were relaxed by a learned potential and then loosely by DFT, which in a few left the potential's cell as it was.", "In our tests the cohesive energies of 22 transition metals missed by 0.4 eV per atom on average, and a compound carries its elements' errors in proportion.", "The states at the Fermi level are averaged over about 0.1 eV.", "The formation energy is relative to bcc Ba, fcc Pt and black P (measured enthalpies usually start from red P or else from white P, which lies higher)."], "structure": {"cell": {"a": 4.159, "c": 4.855}, "sites": [["Ba", "1a", 0, 0, 0], ["Pt", "1d", "1/3", "2/3", 0.5], ["P", "1f", "2/3", "1/3", 0.5]], "relaxed_in": "r²SCAN", "before_relaxation": {"source": "a calculated one from the Alexandria database", "space_group": "P-6m2", "cell": {"a": 4.184, "c": 4.885}, "sites": [["Ba", "1a", 0, 0, 0], ["Pt", "1d", "1/3", "2/3", 0.5], ["P", "1f", "2/3", "1/3", 0.5]]}}, "values": {"formation_energy_eV_per_atom": -1.185, "energy_above_hull_meV_per_atom": 73, "cohesive_energy_eV_per_atom": 4.89, "band_gap_eV": 0.0, "states_at_fermi_level_per_eV_per_atom": 0.45, "unenhanced_sommerfeld_coefficient_mJ_per_K2_per_mol_of_atoms": 1.05, "density_g_per_cm3": 8.3, "volume_Å3_per_atom": 24.24, "magnetic_order": "none", "formation_energy_with_spin_orbit_eV_per_atom": -1.166, "band_gap_with_spin_orbit_eV": 0.0, "states_at_fermi_level_with_spin_orbit_per_eV_per_atom": 0.52, "dimensions_of_bonding": 3, "is_polar": false, "nearest_neighbours_Å": {"Pt–P": 2.4, "Ba–Pt": 3.41}, "neighbours": {"Ba": "6 Pt at 3.41 Å, 6 P at 3.41 Å and 6 Ba at 4.16 Å [BaP₆ trigonal prism]", "Pt": "3 P at 2.40 Å and 6 Ba at 3.41 Å [PtP₃ trigonal plane]", "P": "3 Pt at 2.40 Å and 6 Ba at 3.41 Å [PPt₃Ba₆ tricapped trigonal prism]"}, "lowest_mixture_of_other_formulas": [{"formula": "BaPt2P", "space_group": "I4_1/amd", "share_of_atoms": 0.6, "formation_energy_eV_per_atom": -1.05, "structure_is_from": "Alexandria"}, {"formula": "Ba5P4", "space_group": "Cmce", "share_of_atoms": 0.3, "formation_energy_eV_per_atom": -1.27, "structure_is_from": "the Materials Project"}, {"formula": "BaPt2P3", "space_group": "P2_1/c", "share_of_atoms": 0.1, "formation_energy_eV_per_atom": -1.045, "structure_is_from": "the Materials Project"}], "energy_above_that_mixture_meV_per_atom": -69}, "measured": ["Measured on BaPtP (P213): Sommerfeld coefficient 0.9 mJ/(K² mol of atoms) (from 2.0 to 3.2 K, from the heat capacity, on a polycrystal).", "Measured on BaPtP (P213): band gap 0 eV (a metal, no gap)."], "notes_on_the_results": {"notes": ["Through its 6 P, Ba shares faces with 2 Ba, edges with 6 Ba and 6 Pt, and corners with 12 Ba (Ba–P–Ba 139°) and 6 Pt. Through its 3 P, Pt shares edges with 6 Ba, and corners with 6 Ba and 6 Pt (Pt–P–Pt 120°).", "The crystal lies 73 meV per atom above another structure of this formula, one from the Materials Project in space group P2_13. That structure has a formation energy of −1.257 eV per atom and 23.6 Å³ per atom, and is listed with 12 atoms in its primitive cell. On its own mesh of k-points, that structure's gap is zero in r²SCAN. The Materials Project or the COD lists a sample in that space group.", "The relaxed crystal is itself among the listed phases, one built by analogy with a form of SrPtP.", "No lower state came from starting with parallel spins."]}, "run_times": {"relaxation_and_ground_state": ["The learned potential PET-MAD, first guess at the structure, which DFT may not use (3 atoms): 8 s on 4 vCPUs (Intel Xeon).", "Our DFT code, r²SCAN single point, 4 runs (3 atoms): from 5 s (648 k-points, light settings) to 14 s (648 k-points, spin-polarised, light settings) on 4 vCPUs (Intel Xeon), summing to 33 s.", "Our DFT code, r²SCAN relaxation (3 atoms, 648 k-points, 4 steps): 8 s on 4 vCPUs (Intel Xeon).", "Our DFT code, r²SCAN relaxation (3 atoms, 3,584 k-points, 4 steps): 26 s on 16 vCPUs (Intel Xeon).", "Our DFT code, r²SCAN single point with band energies (3 atoms, 800 k-points, bands at 248 k-points): 11 s on 4 vCPUs (Intel Xeon).", "Our DFT code, r²SCAN single point with density of states (3 atoms, 2,352 k-points): 17 s on 4 vCPUs (Intel Xeon).", "Our DFT code, r²SCAN+SOC single point with density of states (3 atoms, 2,352 k-points): 38 s on 16 vCPUs (Intel Xeon).", "Together these used 22 vCPU-minutes."]}}